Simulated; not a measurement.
{"formula": "K2NaIrH6", "space_group": "Fm-3m", "property": "band gap", "method": {"name": "HSE06, without phonons or spin–orbit coupling, but for the values that name the coupling", "program": "dft", "known_error": "In our tests on nine compounds of Pd, Pt or Ir without moments, none an oxide, fluoride or chloride, HSE06 missed the measured gap by 0.3 eV on average, either way."}, "notes": ["If this gap lies between the filled and the empty d levels of Ir, excitations within that shell can absorb light far below it.", "The change that spin–orbit coupling makes to the gap is from HSE06 made self-consistent with it."], "values": {"band_gap_eV": 3.89, "gap_type": "direct", "valence_top_at": "X", "conduction_bottom_at": "X", "least_direct_gap_eV": 3.89, "band_gap_with_spin_orbit_eV": 3.53, "gap_type_with_spin_orbit": "indirect, but nearly direct", "least_direct_gap_with_spin_orbit_eV": 3.55}, "structure": {"cell": {"a": 8.021}, "sites": [["K", "8c", 0.25, 0.25, 0.25], ["Na", "4a", 0, 0, 0], ["Ir", "4b", 0.5, 0.5, 0.5], ["H", "24e", 0.2903, 0, 0]], "relaxed_in": "r²SCAN", "starting_structure": "a calculated one from the Alexandria database"}, "ground_state": {"method": "r²SCAN", "program": "dft", "energy_above_hull_meV_per_atom": 4, "band_gap_eV": 2.92, "band_gap_with_spin_orbit_eV": 2.6, "magnetic_order": "none"}, "notes_on_the_results": {"notes": ["The valence bands are as high at W, to within 0.01 eV."]}, "run_times": {"this_property": ["HSE06 single point (10 atoms, 4×4×4 k-mesh): 32 s on 16 vCPUs (Intel Xeon).", "HSE06 single point with band energies (10 atoms, 3×3×3 k-mesh, bands at 2 k-points): 4 s on 16 vCPUs (Intel Xeon).", "HSE06+SOC single point with band energies (10 atoms, 3×3×3 k-mesh, bands at 2 k-points): 29 s on 16 vCPUs (Intel Xeon).", "Together these used 17 vCPU-minutes."]}}